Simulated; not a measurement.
{"material": "amorphous Zr₀.₆La₀.₄O₁.₈ on Si", "family": "amorphous insulators on silicon, germanium and other cubic channels", "design": {"channel": "Si", "host": "Zr", "guest": "La", "share": 0.4, "nitrogen": 0}, "what": "one periodic stack of amorphous Zr₀.₆La₀.₄O₁.₈ and Si(001), with two interfaces", "formula": "La16Zr24O88Si88", "method": "A stack is periodic, with two abrupt interfaces on Si(001), and has no native oxide, interlayer, hydrogen or fixed charge. The insulator has just enough extra anions to take the electrons of the faces' cut bonds. The insulator was melted and quenched between the faces by the learned potential PET-MAD, with every mass set to 25 u, under restraints that keep the channel whole, its back bonds free of anions, the anions apart and the film unpolarised. Then r²SCAN relaxed it for up to about eight steps at one k-point, with the channel's inner planes held, and lined up the two sides by the potentials at their atoms. The insulator's edges are medians over 6 cells of the glass alone, which PET-MAD quenched and r²SCAN relaxed. They are from PBE0 with 1/ε∞ of exact exchange, in one snapshot of PET-MAD's zero-point and 300 K vibrations. The channel's edges are HSE06's at r²SCAN's lattice, with the valence edge raised as spin–orbit coupling raises r²SCAN's. The code is our DFT code, but for the channel's lattice and spin–orbit shift and the glass's ε∞, which are VASP's.", "check_against_measurements": {"summary": "This method failed its check, against internal photoemission from one group on 12 channels and photoemission from seven groups on silicon. Between channels, a change in the insulator's conduction edge over the channel's valence edge was 0.68 eV off (root mean square), where 0.5 was allowed and predicting no change gives 0.70. A change of insulator was 0.69 eV off for electrons, against 0.64, and 0.87 for holes, against 0.92. Without silica, both were about twice as far off as predicting no change. Against internal photoemission, the conduction edges of insulators other than silica lay 0.5 eV too low on silicon, on average, and 0.5 eV too high on germanium. Barriers for holes were 0.7 eV too high on average, and Al₂O₃'s and HfO₂'s on silicon 0.9 to 2.3 eV too high. Nine of the alloy channels weren't compared, SiGe among them. The channel's gap, which the barrier for electrons subtracts, is unchecked, as are the density, the permittivity and the bonds.", "properties": {}}, "caveats": ["The potential feels no long-range field, and it sets where the ions near the interface end up, and so the interface's dipole. Melting eight pairs again in r²SCAN moved their mean barriers by up to 0.7 eV, and the standard errors leave that out.", "A stack has a gap if r²SCAN gives it over 0.3 eV at its one k-point. The others are averaged in, and the mean is unsound if they are the majority.", "By our own rule, a cell is partly crystallised if its cations' strongest Bragg peak is over half a perfect crystal's. Glassy ones have 0.15 to 0.4 of it, and some lie between.", "The hybrid's gaps of these glasses can miss those of real films by about 2 eV either way. Silica's is 9.9 eV against a measured 8.9 (Afanas'ev and Stesmans, 2000)."], "why_null": "On silicon, melts by this potential put the conduction edges of Al₂O₃, AlN and ZrO₂ 0.9 to 1.7 eV below those from internal photoemission, so such melts' barriers are left null where the cations are mostly Al or mostly Zr.", "against_photoemission": "This very pair wasn't compared. In the check's ZrO₂ on Si, the insulator's conduction edge over the channel's valence edge is 0.57 eV below the median of 3 series of measurements (whose values span 1.0 eV), and the barrier for holes is 0.30 eV above the median of 3 series of measurements (whose values span 0.6 eV). This design may miss by another amount.", "this_stack": {"electron_barrier_ev": null, "hole_barrier_ev": null, "r2scan_gap_at_one_k_point_ev": 1.208}, "mean_of_all_stacks": {"electron_barrier_ev": null, "hole_barrier_ev": null, "percent_with_a_gap": 100.0}, "partly_crystallised": false, "strongest_bragg_peak_of_the_cations": 0.243, "mean_atom_of_the_channel_faces": {"bonds_to_insulator_anions": 2.0, "bonds_to_insulator_cations": 0.0, "bonds_along_the_face": 0.0, "share_with_under_four_bonds": 0.0}, "largest_force_left_ev_angstrom": 0.114, "quench_ps": 13.8, "structure_from_learned_potential": {"lattice_angstrom": [[10.88, 0.0, 0.0], [0.0, 10.88, 0.0], [0.0, 0.0, 32.485]], "sites_fractional": [["Si", 0.9715, 0.9817, 0.4182], ["Si", 0.2757, 0.2483, 0.4225], ["Si", 0.0204, 0.5103, 0.4225], ["Si", 0.21, 0.7423, 0.4222], ["Si", 0.5321, 0.0108, 0.4143], ["Si", 0.7139, 0.2382, 0.4193], ["Si", 0.4665, 0.4729, 0.4262], ["Si", 0.7703, 0.773, 0.4121], ["Si", 0.1323, 0.3687, 0.3813], ["Si", 0.3799, 0.1189, 0.377], ["Si", 0.1157, 0.8777, 0.376], ["Si", 0.3667, 0.6274, 0.3846], ["Si", 0.6108, 0.3805, 0.3783], ["Si", 0.869, 0.1335, 0.3791], ["Si", 0.6327, 0.877, 0.3702], ["Si", 0.8791, 0.6169, 0.3778], ["Si", 0.0014, 0.2525, 0.3371], ["Si", 0.2493, 0.999, 0.3356], ["Si", 0.9975, 0.7471, 0.3345], ["Si", 0.2506, 0.501, 0.3377], ["Si", 0.498, 0.2492, 0.3347], ["Si", 0.7563, 0.0071, 0.3328], ["Si", 0.4945, 0.7453, 0.3368], ["Si", 0.7468, 0.4977, 0.3362], ["Si", 0.125, 0.125, 0.293], ["Si", 0.375, 0.375, 0.293], ["Si", 0.125, 0.625, 0.293], ["Si", 0.375, 0.875, 0.293], ["Si", 0.625, 0.125, 0.293], ["Si", 0.875, 0.375, 0.293], ["Si", 0.625, 0.625, 0.293], ["Si", 0.875, 0.875, 0.293], ["Si", 0.0, 0.0, 0.2512], ["Si", 0.25, 0.25, 0.2512], ["Si", 0.0, 0.5, 0.2512], ["Si", 0.25, 0.75, 0.2512], ["Si", 0.5, 0.0, 0.2512], ["Si", 0.75, 0.25, 0.2512], ["Si", 0.5, 0.5, 0.2512], ["Si", 0.75, 0.75, 0.2512], ["Si", 0.125, 0.375, 0.2093], ["Si", 0.375, 0.125, 0.2093], ["Si", 0.125, 0.875, 0.2093], ["Si", 0.375, 0.625, 0.2093], ["Si", 0.625, 0.375, 0.2093], ["Si", 0.875, 0.125, 0.2093], ["Si", 0.625, 0.875, 0.2093], ["Si", 0.875, 0.625, 0.2093], ["Si", 0.0, 0.25, 0.1675], ["Si", 0.25, 0.0, 0.1675], ["Si", 0.0, 0.75, 0.1675], ["Si", 0.25, 0.5, 0.1675], ["Si", 0.5, 0.25, 0.1675], ["Si", 0.75, 0.0, 0.1675], ["Si", 0.5, 0.75, 0.1675], ["Si", 0.75, 0.5, 0.1675], ["Si", 0.125, 0.125, 0.1256], ["Si", 0.375, 0.375, 0.1256], ["Si", 0.125, 0.625, 0.1256], ["Si", 0.375, 0.875, 0.1256], ["Si", 0.625, 0.125, 0.1256], ["Si", 0.875, 0.375, 0.1256], ["Si", 0.625, 0.625, 0.1256], ["Si", 0.875, 0.875, 0.1256], ["Si", 0.0014, 0.995, 0.0865], ["Si", 0.2542, 0.2483, 0.0838], ["Si", 0.0017, 0.4991, 0.0821], ["Si", 0.25, 0.7477, 0.0815], ["Si", 0.5027, 0.9995, 0.0814], ["Si", 0.7505, 0.2494, 0.0838], ["Si", 0.4948, 0.5053, 0.0842], ["Si", 0.748, 0.7533, 0.0822], ["Si", 0.1322, 0.3724, 0.0413], ["Si", 0.38, 0.1277, 0.0398], ["Si", 0.1158, 0.8721, 0.0422], ["Si", 0.374, 0.6228, 0.0373], ["Si", 0.623, 0.3806, 0.0448], ["Si", 0.8791, 0.1165, 0.0452], ["Si", 0.6261, 0.8782, 0.0364], ["Si", 0.877, 0.6287, 0.0409], ["Si", 0.0278, 0.2165, 0.0059], ["Si", 0.2291, 0.0129, 0.0046], ["Si", 0.9768, 0.7686, 0.9958], ["Si", 0.2707, 0.4718, 0.9955], ["Si", 0.4897, 0.2786, 0.9997], ["Si", 0.7814, 0.9859, 0.9971], ["Si", 0.5199, 0.7287, 0.9953], ["Si", 0.73, 0.5207, 0.0031], ["O", 0.3953, 0.9093, 0.7044], ["O", 0.739, 0.4202, 0.5859], ["O", 0.452, 0.101, 0.6152], ["O", 0.216, 0.8137, 0.4665], ["La", 0.4229, 0.622, 0.5481], ["O", 0.0858, 0.2997, 0.6294], ["O", 0.0108, 0.6753, 0.6408], ["O", 0.922, 0.6362, 0.5278], ["La", 0.9712, 0.6838, 0.7991], ["O", 0.7554, 0.3018, 0.4624], ["O", 0.1398, 0.831, 0.687], ["O", 0.5002, 0.5822, 0.6089], ["O", 0.6339, 0.6269, 0.9854], ["O", 0.961, 0.4503, 0.4635], ["Zr", 0.8879, 0.4348, 0.8627], ["Zr", 0.0724, 0.6038, 0.6952], ["Zr", 0.5906, 0.1812, 0.6486], ["Zr", 0.6364, 0.484, 0.6331], ["Zr", 0.6085, 0.2044, 0.7942], ["La", 0.4899, 0.1652, 0.8936], ["Zr", 0.0884, 0.7134, 0.5074], ["O", 0.7089, 0.7783, 0.7777], ["La", 0.1301, 0.2043, 0.9035], ["O", 0.6022, 0.0105, 0.5334], ["Zr", 0.5298, 0.502, 0.826], ["O", 0.8081, 0.2677, 0.8921], ["O", 0.2823, 0.9216, 0.9708], ["O", 0.736, 0.8276, 0.8699], ["O", 0.9854, 0.1914, 0.7088], ["O", 0.2142, 0.3431, 0.7516], ["O", 0.7028, 0.5019, 0.8574], ["O", 0.7507, 0.3283, 0.6692], ["O", 0.8742, 0.8597, 0.6005], ["La", 0.8817, 0.282, 0.6073], ["O", 0.3432, 0.5115, 0.8128], ["Zr", 0.6136, 0.8458, 0.498], ["O", 0.5597, 0.5563, 0.7701], ["O", 0.9284, 0.9278, 0.7888], ["O", 0.36, 0.6675, 0.7007], ["Zr", 0.1006, 0.5967, 0.9093], ["O", 0.0249, 0.0657, 0.8603], ["O", 0.742, 0.122, 0.6192], ["La", 0.7509, 0.9699, 0.7389], ["O", 0.0197, 0.7033, 0.9539], ["O", 0.6509, 0.6587, 0.5322], ["La", 0.2319, 0.1706, 0.6031], ["O", 0.6581, 0.0913, 0.8456], ["O", 0.0383, 0.4117, 0.8981], ["O", 0.3633, 0.8131, 0.6033], ["O", 0.7625, 0.0707, 0.9552], ["O", 0.8502, 0.1518, 0.5464], ["O", 0.3491, 0.8813, 0.8539], ["O", 0.4592, 0.8118, 0.5273], ["Zr", 0.799, 0.7119, 0.5665], ["Zr", 0.1803, 0.4107, 0.8092], ["O", 0.0869, 0.8755, 0.5334], ["Zr", 0.7058, 0.6371, 0.7373], ["O", 0.1322, 0.1204, 0.9853], ["O", 0.9822, 0.4268, 0.8108], ["O", 0.017, 0.035, 0.4625], ["La", 0.4145, 0.4672, 0.7188], ["La", 0.5512, 0.8722, 0.8266], ["O", 0.6206, 0.8887, 0.6026], ["O", 0.6991, 0.7237, 0.4532], ["O", 0.3792, 0.3696, 0.9829], ["O", 0.5088, 0.3497, 0.6531], ["La", 0.1472, 0.815, 0.6069], ["O", 0.2094, 0.4818, 0.6806], ["O", 0.9064, 0.946, 0.6879], ["O", 0.7877, 0.4768, 0.7534], ["La", 0.949, 0.2265, 0.49], ["O", 0.9554, 0.2564, 0.9639], ["Zr", 0.0821, 0.014, 0.6907], ["O", 0.7824, 0.8617, 0.5267], ["La", 0.6851, 0.6629, 0.9045], ["La", 0.8149, 0.012, 0.8804], ["O", 0.8959, 0.6782, 0.7158], ["Zr", 0.7591, 0.001, 0.5705], ["Zr", 0.1798, 0.0266, 0.5044], ["O", 0.3666, 0.3628, 0.437], ["O", 0.5071, 0.9252, 0.4537], ["Zr", 0.8398, 0.3285, 0.7234], ["O", 0.8738, 0.8709, 0.4297], ["O", 0.4839, 0.7616, 0.9485], ["O", 0.2049, 0.5093, 0.9533], ["O", 0.7704, 0.4536, 0.9597], ["O", 0.5402, 0.0387, 0.7784], ["O", 0.2289, 0.1573, 0.6819], ["O", 0.4969, 0.6603, 0.8586], ["Zr", 0.2921, 0.7014, 0.8382], ["O", 0.6971, 0.8012, 0.6948], ["O", 0.3032, 0.0253, 0.549], ["Zr", 0.4629, 0.9516, 0.5743], ["O", 0.7687, 0.1998, 0.7638], ["O", 0.1279, 0.8125, 0.8211], ["O", 0.6234, 0.1225, 0.4299], ["O", 0.5316, 0.3161, 0.839], ["O", 0.6015, 0.5712, 0.6892], ["O", 0.8734, 0.8741, 0.9813], ["Zr", 0.2796, 0.7959, 0.7333], ["Zr", 0.7745, 0.2677, 0.9494], ["O", 0.1105, 0.0145, 0.6285], ["O", 0.2319, 0.1648, 0.4609], ["O", 0.9167, 0.6125, 0.8778], ["O", 0.1322, 0.6557, 0.7521], ["O", 0.9832, 0.4388, 0.7031], ["O", 0.5924, 0.0884, 0.6979], ["O", 0.3062, 0.0845, 0.9085], ["O", 0.7525, 0.6523, 0.6249], ["O", 0.4933, 0.2829, 0.7535], ["O", 0.2176, 0.2739, 0.8444], ["La", 0.384, 0.1042, 0.7314], ["O", 0.1033, 0.1597, 0.5356], ["Zr", 0.1274, 0.3162, 0.6929], ["Zr", 0.856, 0.7793, 0.6608], ["Zr", 0.3633, 0.8873, 0.9157], ["O", 0.3735, 0.7714, 0.7856], ["O", 0.1999, 0.6466, 0.5461], ["O", 0.1409, 0.5826, 0.8439], ["Zr", 0.0855, 0.9803, 0.8077], ["La", 0.7408, 0.5231, 0.4825], ["O", 0.1082, 0.6301, 0.4404], ["La", 0.5072, 0.7696, 0.6586], ["O", 0.2455, 0.7192, 0.9007], ["O", 0.5256, 0.5163, 0.4696], ["O", 0.5261, 0.9647, 0.9025], ["O", 0.5771, 0.2474, 0.9593], ["O", 0.1781, 0.9965, 0.7515]]}, "structure_after_r2scan": {"lattice_angstrom": [[10.88, 0.0, 0.0], [0.0, 10.88, 0.0], [0.0, 0.0, 32.485]], "sites_fractional": [["Si", 0.9713, 0.9766, 0.4169], ["Si", 0.273, 0.2508, 0.4213], ["Si", 0.0213, 0.5105, 0.4212], ["Si", 0.2119, 0.741, 0.4208], ["Si", 0.5344, 0.0074, 0.415], ["Si", 0.7155, 0.2352, 0.4188], ["Si", 0.4676, 0.4706, 0.4262], ["Si", 0.7703, 0.7683, 0.4115], ["Si", 0.1325, 0.3697, 0.3802], ["Si", 0.3799, 0.1166, 0.3782], ["Si", 0.1165, 0.8755, 0.3751], ["Si", 0.3693, 0.6261, 0.3847], ["Si", 0.6113, 0.378, 0.3783], ["Si", 0.8705, 0.1316, 0.3788], ["Si", 0.6323, 0.8746, 0.3703], ["Si", 0.8797, 0.6154, 0.377], ["Si", 0.0013, 0.2522, 0.3366], ["Si", 0.2499, 0.9992, 0.3354], ["Si", 0.997, 0.7462, 0.3338], ["Si", 0.2516, 0.5015, 0.3372], ["Si", 0.4968, 0.247, 0.3349], ["Si", 0.7554, 0.0057, 0.3329], ["Si", 0.4946, 0.7448, 0.3364], ["Si", 0.746, 0.4964, 0.336], ["Si", 0.125, 0.125, 0.293], ["Si", 0.375, 0.375, 0.293], ["Si", 0.125, 0.625, 0.293], ["Si", 0.375, 0.875, 0.293], ["Si", 0.625, 0.125, 0.293], ["Si", 0.875, 0.375, 0.293], ["Si", 0.625, 0.625, 0.293], ["Si", 0.875, 0.875, 0.293], ["Si", 0.0, 0.0, 0.2512], ["Si", 0.25, 0.25, 0.2512], ["Si", 0.0, 0.5, 0.2512], ["Si", 0.25, 0.75, 0.2512], ["Si", 0.5, 0.0, 0.2512], ["Si", 0.75, 0.25, 0.2512], ["Si", 0.5, 0.5, 0.2512], ["Si", 0.75, 0.75, 0.2512], ["Si", 0.125, 0.375, 0.2093], ["Si", 0.375, 0.125, 0.2093], ["Si", 0.125, 0.875, 0.2093], ["Si", 0.375, 0.625, 0.2093], ["Si", 0.625, 0.375, 0.2093], ["Si", 0.875, 0.125, 0.2093], ["Si", 0.625, 0.875, 0.2093], ["Si", 0.875, 0.625, 0.2093], ["Si", 0.0, 0.25, 0.1675], ["Si", 0.25, 0.0, 0.1675], ["Si", 0.0, 0.75, 0.1675], ["Si", 0.25, 0.5, 0.1675], ["Si", 0.5, 0.25, 0.1675], ["Si", 0.75, 0.0, 0.1675], ["Si", 0.5, 0.75, 0.1675], ["Si", 0.75, 0.5, 0.1675], ["Si", 0.125, 0.125, 0.1256], ["Si", 0.375, 0.375, 0.1256], ["Si", 0.125, 0.625, 0.1256], ["Si", 0.375, 0.875, 0.1256], ["Si", 0.625, 0.125, 0.1256], ["Si", 0.875, 0.375, 0.1256], ["Si", 0.625, 0.625, 0.1256], ["Si", 0.875, 0.875, 0.1256], ["Si", 0.001, 0.9957, 0.0863], ["Si", 0.2542, 0.249, 0.0835], ["Si", 0.0019, 0.4994, 0.0823], ["Si", 0.2503, 0.748, 0.0816], ["Si", 0.503, 0.9999, 0.0816], ["Si", 0.7504, 0.2503, 0.0838], ["Si", 0.4939, 0.5066, 0.0842], ["Si", 0.7482, 0.7538, 0.0823], ["Si", 0.1328, 0.3751, 0.0408], ["Si", 0.3818, 0.1286, 0.0398], ["Si", 0.1181, 0.8735, 0.0425], ["Si", 0.3743, 0.6249, 0.0366], ["Si", 0.6237, 0.3829, 0.0452], ["Si", 0.8793, 0.1194, 0.0447], ["Si", 0.6278, 0.8807, 0.0363], ["Si", 0.8771, 0.6288, 0.0412], ["Si", 0.0293, 0.2191, 0.0056], ["Si", 0.2304, 0.0152, 0.0045], ["Si", 0.9782, 0.77, 0.9973], ["Si", 0.2732, 0.4724, 0.9948], ["Si", 0.4923, 0.2801, 0.0004], ["Si", 0.7841, 0.9879, 0.9964], ["Si", 0.5217, 0.7323, 0.9954], ["Si", 0.7291, 0.5229, 0.003], ["O", 0.3909, 0.9123, 0.7036], ["O", 0.7532, 0.4539, 0.5813], ["O", 0.4484, 0.1173, 0.6107], ["O", 0.22, 0.8136, 0.4649], ["La", 0.4315, 0.6067, 0.5417], ["O", 0.084, 0.3032, 0.6262], ["O", 0.0026, 0.6763, 0.6406], ["O", 0.9323, 0.6366, 0.5277], ["La", 0.9617, 0.6934, 0.8013], ["O", 0.7588, 0.2995, 0.4616], ["O", 0.1305, 0.8299, 0.6883], ["O", 0.4984, 0.5826, 0.605], ["O", 0.6345, 0.6299, 0.9846], ["O", 0.9622, 0.4496, 0.4622], ["Zr", 0.8832, 0.4451, 0.8634], ["Zr", 0.0672, 0.6086, 0.696], ["Zr", 0.589, 0.1874, 0.6448], ["Zr", 0.6389, 0.4939, 0.6313], ["Zr", 0.6047, 0.2146, 0.7912], ["La", 0.5042, 0.1713, 0.8928], ["Zr", 0.0967, 0.7107, 0.5067], ["O", 0.7131, 0.7797, 0.7781], ["La", 0.1392, 0.218, 0.9025], ["O", 0.61, 0.0072, 0.532], ["Zr", 0.5255, 0.5122, 0.8254], ["O", 0.8034, 0.2724, 0.8918], ["O", 0.2783, 0.9291, 0.9685], ["O", 0.7402, 0.8363, 0.8674], ["O", 0.9823, 0.1952, 0.7053], ["O", 0.2098, 0.3553, 0.7485], ["O", 0.6992, 0.5123, 0.8571], ["O", 0.7519, 0.3404, 0.6629], ["O", 0.8744, 0.8585, 0.6006], ["La", 0.8823, 0.2931, 0.6024], ["O", 0.3385, 0.5206, 0.8141], ["Zr", 0.6191, 0.8402, 0.4988], ["O", 0.5534, 0.5637, 0.769], ["O", 0.9194, 0.9519, 0.7942], ["O", 0.3548, 0.6722, 0.6996], ["Zr", 0.1012, 0.6019, 0.9096], ["O", 0.0357, 0.0723, 0.8622], ["O", 0.7428, 0.1345, 0.6154], ["La", 0.7461, 0.9769, 0.7389], ["O", 0.0251, 0.704, 0.9561], ["O", 0.6579, 0.6564, 0.5311], ["La", 0.2263, 0.1637, 0.6013], ["O", 0.6591, 0.1, 0.8416], ["O", 0.0333, 0.4204, 0.8986], ["O", 0.3568, 0.8435, 0.6067], ["O", 0.7668, 0.0706, 0.954], ["O", 0.852, 0.1515, 0.5438], ["O", 0.342, 0.8927, 0.853], ["O", 0.4662, 0.8067, 0.5299], ["Zr", 0.8056, 0.7033, 0.5671], ["Zr", 0.1729, 0.4277, 0.8053], ["O", 0.1001, 0.8714, 0.5341], ["Zr", 0.7005, 0.6422, 0.7364], ["O", 0.1338, 0.1228, 0.9862], ["O", 0.9729, 0.4503, 0.8105], ["O", 0.0188, 0.0258, 0.4615], ["La", 0.4132, 0.4709, 0.7149], ["La", 0.5479, 0.881, 0.8254], ["O", 0.6184, 0.9101, 0.6056], ["O", 0.7022, 0.7168, 0.4528], ["O", 0.3823, 0.3705, 0.9828], ["O", 0.5112, 0.3574, 0.6508], ["La", 0.1458, 0.8119, 0.6081], ["O", 0.2023, 0.4892, 0.6774], ["O", 0.9015, 0.9509, 0.6889], ["O", 0.7745, 0.4748, 0.7491], ["La", 0.9546, 0.2198, 0.4873], ["O", 0.9608, 0.2597, 0.9629], ["Zr", 0.077, 0.0197, 0.6906], ["O", 0.7862, 0.8543, 0.5282], ["La", 0.6836, 0.6771, 0.9032], ["La", 0.8226, 0.0222, 0.8742], ["O", 0.8908, 0.6807, 0.7161], ["Zr", 0.7629, 0.0009, 0.5703], ["Zr", 0.1841, 0.0228, 0.5025], ["O", 0.366, 0.3623, 0.437], ["O", 0.5118, 0.9205, 0.4544], ["Zr", 0.8341, 0.332, 0.7188], ["O", 0.8709, 0.8692, 0.4288], ["O", 0.4851, 0.7711, 0.9492], ["O", 0.2102, 0.5073, 0.9517], ["O", 0.7718, 0.454, 0.9604], ["O", 0.5366, 0.0471, 0.7763], ["O", 0.2245, 0.1615, 0.6798], ["O", 0.4954, 0.6723, 0.8578], ["Zr", 0.2874, 0.7108, 0.838], ["O", 0.6926, 0.8075, 0.6957], ["O", 0.3167, 0.0372, 0.5426], ["Zr", 0.4647, 0.9595, 0.5728], ["O", 0.7633, 0.2046, 0.7598], ["O", 0.1222, 0.8203, 0.8202], ["O", 0.6252, 0.1199, 0.4301], ["O", 0.5302, 0.3245, 0.837], ["O", 0.5961, 0.5782, 0.6869], ["O", 0.8749, 0.8739, 0.9821], ["Zr", 0.2754, 0.7991, 0.7326], ["Zr", 0.7792, 0.2685, 0.9497], ["O", 0.104, 0.0106, 0.6288], ["O", 0.2192, 0.1712, 0.4592], ["O", 0.9135, 0.6219, 0.8791], ["O", 0.1293, 0.6532, 0.7535], ["O", 0.9798, 0.4421, 0.7027], ["O", 0.5899, 0.0947, 0.6943], ["O", 0.3179, 0.0998, 0.908], ["O", 0.7413, 0.6662, 0.6262], ["O", 0.4878, 0.2881, 0.7504], ["O", 0.1999, 0.2876, 0.8397], ["La", 0.3823, 0.1079, 0.7284], ["O", 0.1035, 0.1516, 0.5347], ["Zr", 0.1245, 0.3227, 0.6898], ["Zr", 0.8522, 0.7855, 0.6613], ["Zr", 0.3646, 0.8958, 0.9145], ["O", 0.3684, 0.7791, 0.7852], ["O", 0.2127, 0.6371, 0.5425], ["O", 0.1373, 0.5926, 0.8448], ["Zr", 0.0859, 0.9909, 0.8081], ["La", 0.7469, 0.5179, 0.4839], ["O", 0.111, 0.6287, 0.4392], ["La", 0.5045, 0.7771, 0.6573], ["O", 0.2471, 0.7262, 0.9009], ["O", 0.5252, 0.5129, 0.4704], ["O", 0.5294, 0.9653, 0.899], ["O", 0.581, 0.2475, 0.9604], ["O", 0.1729, 0.0026, 0.7505]]}, "definitions": "The barrier for holes is the channel's valence edge less the insulator's, and that for electrons is the insulator's conduction edge less the channel's. By our own rule, the glass's valence edge passes over one filled level for every 20 anions, which in oxides usually puts it 0.2 to 0.7 eV under the highest, and with nitrogen can put it further. Its conduction edge passes over up to as many empty levels that are spread over fewer than ten atoms.", "run_times": ["r²SCAN and HSE06 on the channel's crystal in our DFT code (8 atoms): 26 s on 16 vCPUs (Intel Xeon).", "melt, quench and vibrations of the glass with PET-MAD, 6 runs (98 atoms): 708 to 824 s each on 4 vCPUs (Intel Xeon).", "r²SCAN relaxation of the glass in our DFT code, 6 runs (98 atoms): 171 to 575 s each on 16 vCPUs (AMD EPYC, Intel Xeon).", "levels of the glass in our DFT code, once with HSE06 and twice with dielectric-dependent PBE0, 6 runs (98 atoms): 228 to 655 s each on 16 vCPUs (AMD EPYC, Intel Xeon).", "melt and quench of the insulator on the channel with PET-MAD, 10 runs (216 atoms): 829 to 1,360 s each on 16 vCPUs (AMD EPYC, Intel Xeon).", "r²SCAN relaxation of the stack in our DFT code, 10 runs (216 atoms): 120 to 370 s each on 16 vCPUs (AMD EPYC, Intel Xeon)."]}